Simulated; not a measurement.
{"formula": "BaMg(CO3)2", "space_group": "R-3c", "property": "point defect", "of": {"defect": "Tb on Ba's site"}, "method": {"name": "r²SCAN supercell at one k-point, searched from several starting structures in PBEsol, relaxed in VASP, given its energies by single points in our DFT code, corrected for its size, and set against HSE06's band edges, with the 4f electrons of Tb held in the core, as many as Tb³⁺ has", "program": "VASP 6.6.1 for the supercells' structures, with our DFT code for their energies, our DFT code for the band edges and the permittivity, and pydefect 0.10.1 for the correction", "known_error": "This sort of defect wasn't checked systematically, but donors' levels deeper than 0.1 eV were 0.4 eV from measured ones on average, and anion vacancies' 0.6 eV; any level at which the 4f shell of Tb gains or loses an electron is missing, and so is any charge that needs one; formation energies were 0.5 eV off for Schottky and Frenkel pairs, nearly all in halides, and a like calculation of neutral oxygen vacancies was 0.8 eV off. All those tests but the oxygen vacancies' had VASP's energies for the supercells, and not our DFT code's. The cells weren't relaxed again in our DFT code, which would usually change the energies only slightly. A capture's relaxation and emission peak are more sensitive to that."}, "notes": ["Charges from +1 to −3 were calculated, in a supercell of 80 atoms whose images lie 10.0 Å apart. There, at one mean-value k-point, away from Γ, VASP relaxed 21 defect structures with PBEsol, and then, with r²SCAN, the best at each charge that the defect held. A relaxation stops, often at its first step in the second functional, once it is predicted to gain under 4 meV more in the first or 8 meV in the second, and that gain is counted. One that runs out of steps may have up to 50 meV left. The size correction (after Kumagai and Oba) uses a static permittivity of 8.6 to 13.8 by axis.", "The competing phases have Tb only as trivalent, so a real phase with another valence could raise the defect's least cost.", "The 4f electrons of Tb are held in the core, so any band edge, level or trapping that they would bring is left out.", "The remaining notes are on the crystal's structure and ground state.", "The gap in r²SCAN is typically 20 to 30% too narrow, by our tests."], "structure": {"cell": {"a": 5.025, "c": 33.491}, "sites": [["Ba", "6a", 0, 0, 0.25], ["Mg", "6b", 0, 0, 0], ["C", "12c", 0, 0, 0.1306], ["O", "36f", 0.0418, 0.482, 0.2962]], "relaxed_in": "r²SCAN", "starting_structure": "a calculated one from the Materials Project"}, "values": {"host_band_gap_eV": 6.28, "stable_charges": [1, -1, -2, -3], "further_charges_may_be_stable": true, "transition_levels": [{"charges": "+1/-1", "above_valence_band_eV": 4.71, "below_conduction_band_eV": 1.57}, {"charges": "-1/-2", "above_valence_band_eV": 5.5, "below_conduction_band_eV": 0.77}, {"charges": "-2/-3", "above_valence_band_eV": 5.59, "below_conduction_band_eV": 0.68}], "formation_energy_with_fermi_level_at_valence_band_top_eV": {"+1": -1.3, "0": 3.43, "-1": 8.12, "-2": 13.63, "-3": 19.22}, "formation_energy_with_fermi_level_in_mid_gap_eV": 1.84, "growth_for_these_energies": {"favours_the_defect": "most", "chemical_potentials_from_elements_at_0_K_eV": {"Tb": -6.25, "Ba": -4.98}, "in_equilibrium_with": ["elemental C", "solid BaCO₃ from the Materials Project", "solid Tb₂(CO₃)₃ (structure by analogy)", "solid Tb₂O₂(CO₃) (structure by analogy)"]}, "unpaired_electrons_outside_4f_shells": {"+1": 0, "-1": 0, "-2": 1, "-3": 0}, "capture_of_a_carrier": {"charge_before": -1, "captures": "hole", "zero_phonon_line_eV": 4.7, "relaxation_energy_eV": 2.2, "mean_phonon_energy_meV": 82, "huang_rhys_factor": null, "classical_barrier_to_nonradiative_capture_eV": 0.7, "emission_peak_if_radiative_eV": 2.49, "emission_width_at_300_K_eV": 1.04}}, "ground_state": {"method": "r²SCAN", "program": "our DFT code", "energy_above_hull_meV_per_atom": 1, "magnetic_order": "none"}, "notes_on_the_results": {"notes": ["Aligned by the mean electrostatic potential, HSE06's valence-band top lies 0.90 eV below r²SCAN's, and its conduction-band bottom 0.44 eV above r²SCAN's, whose gap is 4.94 eV with the supercell's settings. Unless it is said below, a deep level stays put while those edges move, so its depth changes by that edge's shift.", "The formation energies and levels are from single points in our DFT code with r²SCAN, at the same k-point, on the structures that VASP relaxed: the perfect cell's and the defect's at charges of +1, 0, −1, −2 and −3. The elements' energies are our DFT code's too, as the chemical potentials are. The structures, the spins, the orbitals that decide which states count and the relaxation that follows a capture are VASP's. So are r²SCAN's own gap and band edges above, and the energy by which the perfect crystal traps a carrier, which therefore compares only roughly with the energies here. Our DFT code holds the 4f electrons of Tb in the core too, with an f projector that was set by agreement with VASP.", "The level (+1/−1) takes more than one electron at once, but there the charge 0 lies 0.01 eV higher, so near that a negative U isn't shown.", "At a charge of +1, it has 9 O at 2.46 to 3.32 Å and 6 C at 2.99 to 3.30 Å, where Ba had 12 O at 2.79 to 3.12 Å and 6 C at 3.30 Å (of which 3 O are now 3.33 to 3.38 Å away). At a charge of −1, it has 6 O at 2.36 to 2.58 Å and 4 C at 2.42 to 2.89 Å, where Ba had 12 O at 2.79 to 3.12 Å and 6 C at 3.30 Å (of which 3 C are now 3.90 to 3.94 Å away and 6 O are now 3.60 to 3.77 Å away), and lies 1.1 Å off the site. At a charge of −2, with one unpaired electron and 59% of the atoms' spin on one C, it has 6 O at 2.27 to 3.03 Å and 4 C at 2.47 to 3.09 Å, where Ba had 12 O at 2.79 to 3.12 Å and 6 C at 3.30 Å (of which 3 C are now 3.80 to 4.05 Å away and 6 O are now 3.48 to 4.02 Å away), and lies 1.1 Å off the site. At a charge of −3, it has 5 O at 2.21 to 2.56 Å and 4 C at 2.51 to 3.26 Å, where Ba had 12 O at 2.79 to 3.12 Å and 6 C at 3.30 Å (of which 3 C are now 3.72 to 4.15 Å away and 7 O are now 3.24 to 4.16 Å away), and lies 1.1 Å off the site.", "At a charge of −1 the defect can capture a hole from the valence-band top, which frees 4.70 eV. The atoms then move, and give 2.20 eV to phonons, so the emission peaks at 2.49 eV. Of that relaxation, 0.37 eV is the correction for the cell's size, mostly for the ions' polarisation beyond it. The motion and its forces are only those within the cell. By the forces that set off that motion, the phonons' mean energy is 82 meV, and so the Huang–Rhys factor is 27. That makes the band 1.00 eV wide at half its height in the cold, and 1.04 eV at 300 K. The two states' parabolas cross 0.70 eV up, which is the classical barrier to capture without light. Any error in HSE06's gap passes into these energies. This capture is at the level (0/−1), 4.70 eV above the valence-band top and 1.58 eV below the conduction-band bottom. That isn't among the levels above, since the state at a charge of 0 misses being stable by 0.01 eV where it comes nearest. In that state, with one unpaired electron and 57% of the atoms' spin on one C, it has 8 O at 2.32 to 3.24 Å and 5 C at 2.86 to 3.44 Å, where Ba had 12 O at 2.79 to 3.12 Å and 6 C at 3.30 Å (of which 1 C is now 3.78 Å away and 4 O are now 3.03 to 3.80 Å away), and lies 0.6 Å off the site. Stiff modes rule the phonons' mean energy, and far softer ones may rule the atoms' motion, so that Huang–Rhys factor can't be trusted. This isn't the light of a transition within Tb's own d or f shells, which wasn't calculated. The hole is taken from its band's edge, though by this method it first traps itself in this crystal, by 0.89 eV, which would lower the zero-phonon line by as much. In our tests in GaN, this method's emission peaks were 0.15 to 0.9 eV too low.", "O₂ is taken as no richer than at 1000 K and 1 bar, and all else is at 0 K. With the Fermi level less than 1.30 eV above the valence-band top its energy is below zero, so it would form until it had pushed the Fermi level back.", "The size correction reaches 1.8 eV, so the energy at a charge of −3 is less sure. By this method, the last electron at a charge of −2 and −3 is bound hardly more deeply, if at all, than one that traps itself in the perfect crystal, which gains 1.67 eV with its self-interaction avoided. So it may belong or pass to the host, and those charges may not be stable. The charge −2 is stable by only 0.04 eV, which is within this method's error, so it may not be stable at all. This Tb has its usual valence at a charge of +1, so at −1, −2 and −3 the last electrons may be trapped on the host's atoms beside it. Only the nearest neighbours are listed, so longer bonds may be left out. HSE06 often makes so wide a gap too narrow, by a few tenths of an eV or, in the widest, by over 2 eV, so levels may lie further from one edge or both than is given, and one just inside the true gap may be missed. The edges' error also passes into the formation energies of charged states, and of those with a shallow or localised carrier."]}, "run_times": {"this_property": ["Our DFT code, r²SCAN single point (20 atoms, 49 k-points): 8 s on 4 vCPUs (AMD EPYC).", "Our DFT code, HSE06 single point (20 atoms, 25 k-points): 23 s on 16 vCPUs (AMD EPYC).", "Our DFT code, r²SCAN single point with band energies (20 atoms, 100 k-points, bands at 4 k-points): 11 s on 4 vCPUs (AMD EPYC).", "Our DFT code, r²SCAN DFPT Γ-point phonons, permittivity and Born charges with their ground state (20 atoms, 49 k-points, further k-points of its own for the field's response): 29 s on 16 vCPUs (AMD EPYC).", "pydefect, finite-size charge corrections, 24 runs: 2 to 4 s each on 4 vCPUs, summing to 53 s.", "Our DFT code, r²SCAN single point, 5 runs (80 atoms, 1 k-point): from 17 s (charged cell) to 29 s (spin-polarised, charged cell) on 16 vCPUs (Intel Xeon), summing to 1.8 min.", "Our DFT code, r²SCAN single point (80 atoms, 1 k-point): 29 s on 4 vCPUs (Intel Xeon).", "Its runs, timed or not, include those on the perfect crystal, and any on an element, but not those behind its hull of competing phases."]}}